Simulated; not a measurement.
{"formula": "SrO2", "space_group": "Pnma", "property": "core-level binding energy in X-ray photoemission", "of": {"line": "Sr 3d5/2"}, "method": {"name": "HSE06 without the valence electrons' spin–orbit coupling, with a core electron taken out of one atom in a supercell of 48 atoms, and the valence electrons relaxed (ΔSCF)", "program": "dft", "known_error": "In our tests without moments, this calculation in HSE06 put 15 measured lines of elements past Ti too low by 0.4 to 2.8 eV, so only differences between one element's crystals should be set against measurements."}, "notes": ["The hole leaves the supercell charged. The DFT code adds 0.78 eV for its periodic images, with the electrons' permittivity of 2.8 to 3.2 that it gives in r²SCAN.", "Counted from the valence band's top, an energy tells as much of that top as of the atom's charge, and a spectrum that is counted from the Fermi level would lie higher.", "The energies are the calculation's own, with no measured line to set their scale. In the supercell, the DFT code's search for a lower state of the electrons was off. Satellites, vibrations and surfaces are left out.", "The remaining notes are on the crystal's structure and ground state.", "The crystal's structure is within 0.1 Å of space group Immm.", "The gap in r²SCAN is typically 20 to 30% too narrow, by our tests."], "caution": "The crystal's structure or ground state is in some doubt; see the notes after the results.", "values": {"binding_energy_from_the_valence_band_top_eV": 130.35, "counted_from": "the valence band's top"}, "structure": {"cell": {"a": 8.462, "b": 4.896, "c": 4.402}, "sites": [["Sr", "4c", 0.125, 0.25, 0.2427], ["O", "4c", 0.3705, 0.25, 0.574], ["O", "4c", 0.3798, 0.25, 0.9135]], "relaxed_in": "r²SCAN", "starting_structure": "a calculated one from the Materials Project"}, "ground_state": {"method": "r²SCAN", "program": "dft", "energy_above_hull_meV_per_atom": 23, "magnetic_order": "none"}, "notes_on_the_results": {"notes": ["The same calculation in plain r²SCAN gives 132.51 eV. Part of that difference is the core's own, and alike in all of the element's crystals.", "The energies include +0.06 eV, by which a finer search of the k-points moves their zero in the ground state's own functional.", "The remaining notes are on the crystal's structure and ground state.", "The crystal's relaxation moved far from the starting structure.", "The crystal lies 23 meV per atom above another structure of this formula, one from OQMD in space group C2/c.", "Another structure of this formula, a measured one (COD 1010114) in space group I4/mmm, lies 13 meV per atom below the crystal."]}, "run_times": {"this_property": ["HSE06 single point (12 atoms, 36 k-points): 12 s on 16 vCPUs (AMD EPYC).", "r²SCAN DFPT permittivity and Born charges with their ground state (12 atoms, 108 k-points, further k-points of its own for the field's response): 14 s on 16 vCPUs (AMD EPYC).", "pydefect, image-charge correction: 2 s on 4 vCPUs (AMD EPYC).", "HSE06 ΔSCF core-level binding energy from a ground state and a spin-polarised core-hole run (48 atoms, 9 k-points): 12 min on 16 vCPUs (AMD EPYC).", "r²SCAN single point (12 atoms, 36 k-points): 5 s on 4 vCPUs (AMD EPYC).", "r²SCAN ΔSCF core-level binding energy from a ground state and a spin-polarised core-hole run (48 atoms, 9 k-points): 39 s on 16 vCPUs (AMD EPYC).", "Together these used 3.4 vCPU-hours."]}}